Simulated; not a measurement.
{"formula": "La2AgSi3", "space_group": "Fmmm", "property": "relaxed structure and formation energy", "method": {"name": "r²SCAN", "program": "dft", "known_error": "On alloys and other crystals with few anions or none in our tests, it missed measured formation enthalpies by 0.05 eV per atom and volumes by 1.5% on average. Its competing phases and elements may have used one too. Put on one zero, their energies agreed within 0.13 meV per atom in nine of ten, but about one magnetic run in fifty ended in another state."}, "notes": ["A learned potential took the relaxation's first steps, and DFT finished it. No distortion of lower symmetry was looked for, except any that an order of spins or orbitals brings, so the crystal may be unstable against one.", "The hull is built from a list of measured and predicted phases of these elements, in the same method. Most of those were relaxed by a learned potential and then loosely by DFT, which in a few left the potential's cell as it was.", "In our tests the cohesive energies of 22 transition metals missed by 0.4 eV per atom on average, and a compound carries its elements' errors in proportion.", "The states at the Fermi level are averaged over about 0.1 eV.", "A label such as La1 counts that element's sites, in the structure's order.", "The formation energy is relative to double hcp La, fcc Ag and diamond Si."], "structure": {"cell": {"a": 8.413, "b": 8.891, "c": 14.522}, "sites": [["La", "8f", 0.25, 0.25, 0.25], ["La", "8h", 0, 0.2428, 0], ["Ag", "8i", 0, 0, 0.3346], ["Si", "8i", 0, 0, 0.1637], ["Si", "16n", 0.2448, 0, 0.0816]], "relaxed_in": "r²SCAN", "before_relaxation": {"source": "a calculated one from the Open Quantum Materials Database", "space_group": "Fmmm", "cell": {"a": 8.436, "b": 8.794, "c": 14.541}, "sites": [["La", "8f", 0.25, 0.25, 0.25], ["La", "8h", 0, 0.2426, 0], ["Ag", "8i", 0, 0, 0.3346], ["Si", "8i", 0, 0, 0.1632], ["Si", "16n", 0.2442, 0, 0.0815]]}}, "values": {"formation_energy_eV_per_atom": -0.743, "energy_above_hull_meV_per_atom": 0, "cohesive_energy_eV_per_atom": 4.87, "band_gap_eV": 0.0, "states_at_fermi_level_per_eV_per_atom": 0.27, "unenhanced_sommerfeld_coefficient_mJ_per_K2_per_mol_of_atoms": 0.64, "density_g_per_cm3": 5.75, "volume_Å3_per_atom": 22.63, "magnetic_order": "none", "dimensions_of_bonding": 3, "is_polar": false, "nearest_neighbours_Å": {"Si–Si": 2.37, "Ag–Si": 2.47, "La–Si": 3.21, "La–Ag": 3.3}, "neighbours": {"La1": "4 Ag at 3.30 Å and 8 Si (4 at 3.30 and 4 at 3.31 Å)", "La2": "10 Si (6 at 3.21 and 4 at 3.35 Å) and 2 Ag at 3.32 Å", "Ag": "3 Si (2 at 2.47 and 1 at 2.48 Å) and 6 La (4 at 3.30 and 2 at 3.32 Å)", "Si1": "2 Si at 2.38 Å, 1 Ag at 2.48 Å and 6 La (2 at 3.21 and 4 at 3.31 Å)", "Si2": "2 Si at 2.37 and 2.38 Å, 1 Ag at 2.47 Å and 6 La (2 at 3.21, 2 at 3.30 and 2 at 3.35 Å)"}, "lowest_mixture_of_other_formulas": [{"formula": "La3Ag2Si4", "space_group": "C2/m", "share_of_atoms": 0.682, "formation_energy_eV_per_atom": -0.699, "structure_is_from": "Alexandria"}, {"formula": "La6Si11", "space_group": "P2_1/c", "share_of_atoms": 0.258, "formation_energy_eV_per_atom": -0.733, "structure_is_by_analogy": true}, {"formula": "LaAgSi2", "space_group": "Cmcm", "share_of_atoms": 0.061, "formation_energy_eV_per_atom": -0.581, "structure_is_from": "the Materials Project"}], "energy_above_that_mixture_meV_per_atom": -42}, "notes_on_the_results": {"notes": ["Only estimates put some other structures of this formula higher, so one may still be lower. They rest partly on a stored DFT result in the DFT code's r²SCAN+rVV10, shifted by a fit to the scale of the DFT code's r²SCAN, and partly on a structure that a learned potential relaxed, and DFT didn't. The nearest are in space groups Imm2 and P-6m2, and are estimated to lie about 20 and 90 meV per atom higher.", "The relaxed crystal is itself among the listed phases, one from OQMD.", "No lower state came from starting with parallel or opposed spins.", "It has no gap, as the valence and conduction bands overlap, by at least 0.61 eV."]}, "run_times": {"relaxation_and_ground_state": ["The learned potential PET-MAD, first guess at the structure, which DFT may not use (12 atoms): 15 s on 4 vCPUs (Intel Xeon).", "r²SCAN single point, 6 runs (12 atoms): from 13 s (128 k-points, light settings) to 23 s (128 k-points, spin-polarised, light settings) on 4 vCPUs (AMD EPYC), summing to 1.9 min.", "r²SCAN single point, 5 runs: from 12 s (12 atoms, 360 k-points) to 26 s (24 atoms, 64 k-points, spin-polarised, light settings) on 16 vCPUs (AMD EPYC), summing to 1.8 min.", "r²SCAN relaxation (12 atoms, 147 k-points, 5 steps): 11 s on 16 vCPUs (AMD EPYC).", "r²SCAN single point with band energies, 3 runs (12 atoms, 192 k-points): from 13 s (bands at 32 k-points) to 50 s (bands at 452 k-points) on 16 vCPUs (AMD EPYC), summing to 84 s.", "r²SCAN single point with band energies (12 atoms, 192 k-points, bands at 27 k-points): 27 s on 4 vCPUs (AMD EPYC).", "Together these used 65 vCPU-minutes."]}}